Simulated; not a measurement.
{"formula": "PbZrO3", "space_group": "Pbam", "property": "a dopant's or impurity's charge states, levels and formation energy", "of": {"defect": "Sb on Pb's site", "site": ["Pb", "4g", 0.2027, 0.1301, 0]}, "series": ["Guests on Pb's site in PbZrO3 (Pbam)", "Sb on Pb's site in different crystals"], "results": {"r²SCAN": {"method": {"name": "r²SCAN supercell at one k-point, searched from several starting structures in PBEsol, corrected for its size, and set against HSE06's band edges, with the energies of the states that are stable or nearly so from a larger supercell of 160 atoms", "program": "VASP 6.6.1 for the supercells and the alignment of the band edges, and our DFT code for the host's permittivities, gap in HSE06 and competing phases, with our own scripts for the search, the relaxations and the size correction", "known_error": "As it's run here, 16 levels of single donors were 0.12 eV from measured ones on average, or 39% of their mean depth. It gave no value for 4 more, which may be the harder ones. The tests of the method as it's run here weren't blind: the calculation, and our rules for which values count, were refined after results on those cases had been seen, though nothing was fitted to them. With earlier builds and no larger supercell, a blind test missed our pass mark on 20 donors, whose depths were 0.15 eV from measured ones on average (75% of the mean depth). Formation energies were checked only for 8 interstitial 3d metals in Si, and were 0.43 eV (16%) from measured ones on average, and mostly too low.", "formation_energies": "They are VASP's, all raised by 0.04 eV, which is our DFT code's difference from it on single points at a charge of +1, each with its own elements. That is because VASP's PAW files here are lighter."}, "values": {"host_band_gap_in_HSE06_eV": 3.85, "stable_charges": [2, 1, -5], "transition_levels": [{"charges": "+2/+1", "above_valence_band_eV": 0.39, "below_conduction_band_eV": 3.46}, {"charges": "+1/-5", "above_valence_band_eV": 3.15, "below_conduction_band_eV": 0.71}], "formation_energy_with_fermi_level_at_valence_band_top_eV": {"+2": -1.97, "+1": -1.57, "-1": 5.01, "-2": 8.48, "-3": 11.22, "-4": 14.67, "-5": 17.29}, "formation_energy_with_fermi_level_in_mid_gap_eV": 0.35, "growth_for_these_energies": {"favours_the_defect": "most", "chemical_potentials_from_elements_at_0_K_eV": {"Sb": -0.06, "Pb": -0.06}, "in_equilibrium_with": ["the phases into which the crystal would decompose, in its place", "solid Pb₃Sb₂ from Alexandria", "solid PbO from the Materials Project", "solid Pb₄Zr₂Sb₂O₁₃ from the Materials Project", "solid ZrO₂ from the Materials Project"]}, "unpaired_electrons": {"+2": 1, "+1": 0, "-5": 0}}, "bader_charges": {"method": "Bader's partition of r²SCAN's density in our DFT code, on VASP's structures and spins, in units of e. They are usually much smaller than formal charges.", "by_the_cell's_charge": {"+2": {"guest": 2.33, "atom_that_it_replaces": 1.37, "nearest_neighbours": [{"element": "O", "count": 5, "mean_charge": -1.32, "in_the_perfect_crystal": -1.35}]}, "+1": {"guest": 1.92, "atom_that_it_replaces": 1.37, "nearest_neighbours": [{"element": "O", "count": 3, "mean_charge": -1.36, "in_the_perfect_crystal": -1.35}]}, "−5": {"guest": -1.05, "atom_that_it_replaces": 1.37, "nearest_neighbours": [{"element": "Pb", "count": 1, "mean_charge": 0.95, "in_the_perfect_crystal": 1.37}, {"element": "Zr", "count": 4, "mean_charge": 2.51, "in_the_perfect_crystal": 2.67}, {"element": "O", "count": 8, "mean_charge": -1.35, "in_the_perfect_crystal": -1.35}]}}}, "second_code": {"method": "Our DFT code repeated the stable states in r²SCAN as single points on VASP's structures and spins, with its own PAW files and its own energies of the elements. It then searched each for a lower electronic state, with the spin free and the atoms held. The structures, the band edges, any change in a larger supercell and any hydrogen-like estimate are taken from the first calculation, so those aren't checked.", "levels_above_valence_band": {"(+2/+1)": {"VASP_eV": 0.39, "dft_eV": 0.36, "difference_as_percent_of_the_gap": -0.8}, "(+1/−5)": {"VASP_eV": 3.15, "dft_eV": 3.13, "difference_as_percent_of_the_gap": -0.4}}, "formation_energy_from_the_elements_in_mid_gap": {"VASP_eV": 0.31, "dft_eV": 0.35, "difference_as_percent": 12.9}, "search_by_charge": {"+2": "It found no state more than 0.05 eV lower.", "+1": "It found no state more than 0.05 eV lower.", "−5": "It found no state more than 0.05 eV lower."}}}, "HSE06": {"method": {"name": "HSE06 supercell at one k-point, with the atoms relaxed from where r²SCAN left them after a search in PBEsol, and corrected for its size, with r²SCAN's changes of energy in a larger supercell of 160 atoms", "program": "Our DFT code, after the semilocal runs in VASP 6.6.1, with our own scripts for the search, the relaxations and the size correction", "known_error": "As it's run here, 19 levels of single donors were 0.10 eV from measured ones on average, or 32% of their mean depth. It gave no value for 1 more, which may be the harder ones. The tests of the method as it's run here weren't blind: the calculation, and our rules for which values count, were refined after results on those cases had been seen, though nothing was fitted to them. With an earlier build of VASP, no larger supercell and the atoms held, a blind test missed our pass mark on 20 donors, whose depths were 0.13 eV from measured ones on average (59% of the mean depth)."}, "values": {"host_band_gap_eV": 3.93, "stable_charges": [2, 1, -5], "transition_levels": [{"charges": "+2/+1", "above_valence_band_eV": 0.36, "below_conduction_band_eV": 3.57}, {"charges": "+1/-5", "above_valence_band_eV": 3.14, "below_conduction_band_eV": 0.79}], "capture_of_a_carrier": {"charge_before": 2, "captures": "electron", "zero_phonon_line_eV": 3.57, "relaxation_energy_eV": 1.45, "mean_phonon_energy_meV": 53, "huang_rhys_factor": null, "classical_barrier_to_nonradiative_capture_eV": 0.77, "emission_peak_if_radiative_eV": 2.11, "emission_width_at_300_K_eV": 0.74}}}, "DD-RSH-CAM": {"method": {"name": "DD-RSH-CAM supercell at one k-point, with the atoms relaxed from where r²SCAN left them after a search in PBEsol, and corrected for its size, with r²SCAN's changes of energy in a larger supercell of 160 atoms", "program": "Our DFT code, after the semilocal runs in VASP 6.6.1, with our own scripts for the search, the relaxations and the size correction", "known_error": "As it's run here, 20 levels of single donors were 0.15 eV from measured ones on average, or 50% of their mean depth, and mostly too deep. The tests of the method as it's run here weren't blind: the calculation, and our rules for which values count, were refined after results on those cases had been seen, though nothing was fitted to them. With an earlier build of VASP, no larger supercell and the atoms held, a blind test missed our pass mark on 17 donors, whose depths were 0.19 eV from measured ones on average (79% of the mean depth)."}, "values": {"stable_charges": null, "transition_levels": null}}}, "agreement": "The functionals r²SCAN and HSE06 agree that this defect can turn positive (a donor level) or negative (an acceptor level), and that it is stable at a charge of +2, +1 and −5. A level counts here however deep it is, and needn't dope the crystal. The defect has no settled list of charges in DD-RSH-CAM. Of the levels that can be compared, (+1/−5) differs most: r²SCAN and HSE06 put it 82% and 80% of the way up their gaps, and differ by 2% of the gap. Levels that aren't settled in DD-RSH-CAM are left out of this comparison, and may differ more. These results aren't independent: the hybrids start from r²SCAN's structures and spins, or from each other's, and try no other charge, and r²SCAN takes HSE06's band edges.", "formation_energy_from_the_elements_in_mid_gap": {"about": "The guest comes from its element at 0 K, and any atom that it replaces returns to its own, so no compound limits their chemical potentials. The Fermi level is in the middle of HSE06's gap, and each method has its own lowest charge there. The elements have r²SCAN's structures and magnetic orders in each method, but for weak moments and moves worth under 0.05 eV, and any change that r²SCAN found in a larger supercell is added in each. Unless it's noted otherwise, the r²SCAN and rev-vdW-DF2 values are VASP's, shifted by our DFT code's difference from it on single points in r²SCAN. The HSE06 value comes from the same code and supercells as its levels, with no dispersion forces. The rev-vdW-DF2 value comes from single points in VASP on r²SCAN's structures and spins, at each charge within 0.5 eV of the lowest in r²SCAN. HSE06's and rev-vdW-DF2's formation energies haven't been checked against measurements.", "r²SCAN": {"program": "VASP, shifted towards our DFT code", "charge": 1, "energy_eV": 0.35}, "HSE06": {"program": "our DFT code", "charge": 1, "energy_eV": 0.15, "by_charge_with_fermi_level_at_valence_band_top_eV": {"+2": -2.17, "+1": -1.81, "−5": 17.01}}, "rev-vdW-DF2": {"program": "VASP, shifted towards our DFT code", "charge": 1, "energy_eV": 0.38}, "agreement": {"on_the_sign": "they agree", "spread_eV": 0.23, "spread_as_percent_of_the_mean_size": 78}}, "explaining_quantities": {"about": "These are for the first supercell, and the charges that came out stable, except those whose energy is only an estimate. Each functional relaxes from the last one's structure, and stops once it's predicted to gain under 8 meV more (16 in r²SCAN, after its first step), so distances may be a few hundredths of an Å off its own minimum, or still the last one's. One k-point can split bonds that should be equal, by as much as 6% for a soft centre in a narrow gap, and so a splitting of that size doesn't show a real distortion. A guest's move off its site may be false too. Orbitals are Kohn–Sham ones at the supercell's one k-point, which misses the band edges, and count from that functional's own valence-band top with no correction for the cell's charge, so they aren't transition levels. The nearest atoms needn't all be bonded.", "host_band_edges_on_r²SCAN's_structure_with_the_mean_potentials_aligned": {"r²SCAN": {"valence_band_top_eV": 0.0, "conduction_band_bottom_eV": 3.27}, "HSE06": {"valence_band_top_eV": -0.44, "conduction_band_bottom_eV": 3.41}}, "host_static_permittivity_in_r²SCAN_principal_values": [45.6, 101.4, 156.6], "r²SCAN": {"moments_and_shares": "within VASP's atomic spheres", "nearest_atoms_of_the_replaced_atom_Å": {"O": [2.42, 2.45, 2.45, 2.68]}, "by_charge": {"+2": {"nearest_atoms_Å": {"O": [2.04, 2.06, 2.09, 2.1, 2.15]}, "guest_off_its_site_Å": 0.86, "largest_move_of_a_host_atom_Å": 0.59, "the_cell's_moment_μB": 1, "moment_on_the_guest_μB": 0.24, "highest_filled_orbital": {"eV": -0.14, "percent_on_the_guest": 20}, "lowest_empty_orbital": {"eV": 0.84, "percent_on_the_guest": 34}}, "+1": {"nearest_atoms_Å": {"O": [2.02, 2.03, 2.03, 2.88]}, "guest_off_its_site_Å": 0.34, "largest_move_of_a_host_atom_Å": 0.29, "the_cell's_moment_μB": 0, "highest_filled_orbital": {"eV": -0.25, "percent_on_the_guest": 1}, "lowest_empty_orbital": {"eV": 3.84, "percent_on_the_guest": 12}}, "-5": {"nearest_atoms_Å": {"O": [2.99, 3.0, 3.07, 3.07, 3.39, 3.41, 3.47], "Zr": [2.99, 3.0, 3.02, 3.03], "Pb": [3.15]}, "guest_off_its_site_Å": 1.18, "largest_move_of_a_host_atom_Å": 0.97, "the_cell's_moment_μB": 0, "highest_filled_orbital": {"eV": 1.68, "percent_on_the_guest": 34}, "lowest_empty_orbital": {"eV": 3.79, "percent_on_the_guest": 1}}}}, "HSE06": {"moments_and_shares": "Hirshfeld's and Voronoi's, in our DFT code", "nearest_atoms_of_the_replaced_atom_Å": {"O": [2.38, 2.43, 2.43, 2.74]}, "by_charge": {"+2": {"nearest_atoms_Å": {"O": [2.01, 2.04, 2.08, 2.09, 2.12]}, "guest_off_its_site_Å": 0.9, "largest_move_of_a_host_atom_Å": 0.59, "the_cell's_moment_μB": 1, "moment_on_the_guest_μB": 0.4, "highest_filled_orbital": {"eV": -0.07, "percent_on_the_guest": 32}, "lowest_empty_orbital": {"eV": 1.75, "percent_on_the_guest": 38}}, "+1": {"nearest_atoms_Å": {"O": [2.02, 2.02, 2.04, 2.99]}, "guest_off_its_site_Å": 0.34, "largest_move_of_a_host_atom_Å": 0.29, "the_cell's_moment_μB": 0, "highest_filled_orbital": {"eV": -0.33, "percent_on_the_guest": 1}, "lowest_empty_orbital": {"eV": 4.49, "percent_on_the_guest": 10}}, "-5": {"nearest_atoms_Å": {"Zr": [2.97, 2.97, 2.99, 3.0], "O": [2.97, 2.97, 3.02, 3.06, 3.41, 3.42, 3.42], "Pb": [3.1]}, "guest_off_its_site_Å": 1.28, "largest_move_of_a_host_atom_Å": 0.94, "the_cell's_moment_μB": 0, "highest_filled_orbital": {"eV": 1.74, "percent_on_the_guest": 40}, "lowest_empty_orbital": {"eV": 4.47, "percent_on_the_guest": 2}}}}}, "structure": {"host": {"relaxed_in": "r²SCAN", "relaxed_by": "our DFT code", "cell": {"a": 5.916, "b": 11.826, "c": 8.22}, "sites": [["Pb", "4g", 0.2027, 0.1301, 0], ["Pb", "4h", 0.1936, 0.1242, 0.5], ["Zr", "8i", 0.2397, 0.3762, 0.2504], ["O", "4e", 0, 0, 0.2963], ["O", "4f", 0, 0.5, 0.2687], ["O", "4g", 0.1987, 0.9032, 0], ["O", "4h", 0.2235, 0.8446, 0.5], ["O", "8i", 0.0328, 0.2382, 0.2205]], "starting_structure": "a measured one from the Crystallography Open Database"}, "defect_in_r²SCAN": {"supercell_vectors_Å": [[-5.916, 0.0, 8.22], [5.916, 0.0, 8.22], [0.0, 11.826, 0.0]], "the_16_nearest_atoms_from_the_guest_by_charge_Å": {"+2": [["O", -0.96, -0.97, -1.51], ["O", -0.59, 1.63, -1.11], ["O", 0.15, -1.96, 0.69], ["O", -2.0, 0.11, 0.63], ["O", 1.63, -0.73, -1.19], ["Zr", -2.66, 0.41, -1.47], ["Zr", 0.5, -2.68, -1.46], ["O", -0.85, 1.82, 2.63], ["O", 2.31, 2.21, -1.21], ["O", -1.0, -1.06, 3.17], ["Pb", -2.34, -2.69, 0.65], ["Pb", 0.2, 0.49, -3.62], ["Zr", 3.39, 0.46, -1.35], ["Zr", -2.46, 0.44, 2.72], ["Zr", 0.5, 3.43, -1.38], ["Zr", 0.52, -2.5, 2.75]], "+1": [["O", -0.67, 1.14, 1.53], ["O", -0.67, 1.14, -1.53], ["O", -1.94, -0.58, 0.0], ["O", 0.28, -2.86, 0.0], ["O", -0.86, -1.62, 2.41], ["O", -0.86, -1.62, -2.42], ["Zr", -2.46, -0.23, 2.13], ["Zr", -2.46, -0.23, -2.13], ["O", 2.27, 1.45, -1.85], ["O", 2.28, 1.45, 1.85], ["O", 0.94, 3.13, 0.0], ["O", 2.12, -1.7, 2.26], ["O", 2.12, -1.7, -2.26], ["Zr", 0.58, 2.82, 2.05], ["Zr", 0.58, 2.82, -2.06], ["Zr", 0.65, -3.1, 2.05]], "-5": [["O", 0.8, 0.79, -2.77], ["Zr", 2.13, -0.71, 1.97], ["O", 0.82, 0.81, 2.77], ["Zr", 2.14, -0.71, -1.99], ["Zr", -0.68, 2.15, 2.01], ["Zr", -0.69, 2.15, -2.02], ["O", 2.78, -1.3, -0.01], ["O", -1.16, 2.84, -0.01], ["Pb", 2.32, 2.14, 0.0], ["O", -2.56, 1.05, 1.96], ["O", -2.57, 1.05, -1.99], ["O", 0.89, -2.37, 2.37], ["O", 0.91, -2.37, -2.39], ["O", -0.81, -3.63, 0.0], ["O", -2.24, -2.28, -2.13], ["O", -2.25, -2.29, 2.13]]}}}, "notes": {"on all the methods": ["The perfect crystal gains by a distortion that a defect or a carrier set off in another calculation, so it is probably unstable at 0 K. These numbers count from the undistorted form, and a state whose cell has taken up that distortion comes out too low.", "Charges from +3 to −5 were calculated, in a supercell of 80 atoms whose images lie 10.1 Å apart. There, at one mean-value k-point, away from Γ, VASP relaxed 187 defect structures with PBEsol, and then, with r²SCAN, the best at each charge that the defect held. A relaxation stops, often at its first step in the second functional, once it is predicted to gain under 4 meV more in the first or 8 meV in the second (16 after its first step), and that gain is counted. One that runs out of steps may have up to 50 meV left. The size correction (after Kumagai and Oba) uses a static permittivity of 46 to 157 by axis. Of the structures in PBEsol, 84 began from random distortions on the reported site, at charges of +2, +1, 0, −1, −3, −4 and −5, and 26 of these came to no usable end. Where PBEsol left other forms near the best there, the lowest few were relaxed in r²SCAN too. Last, 18 in PBEsol began from the best structure of a nearby charge. That stage, with its finds carried to nearby charges, lowered the first supercell's own state by 0.09 eV at −3. Since the first supercell's size can decide between close structures, one more of them, at a charge of −5, was relaxed in r²SCAN in a larger one too. So were two that came of relaxing a winner's structure at a nearby charge in the first supercell, at charges of −3 and −4. For the charge −4 such a structure lies 0.11 eV (3% of HSE06's gap) below the earlier choice there, and 0.21 eV above it in the first supercell. It began from a structure that had won at −5, and takes the earlier one's place in both cells. For the charge −5 such a structure lies 0.16 eV (4% of HSE06's gap) below the earlier choice there, and 0.33 eV above it in the first supercell. It takes that one's place in both cells. A structure that was replaced didn't go on to the hybrids, in which it could be the lower. Each of two sites of Pb had its own search through the charges. The numbers here are for the site Pb1, on which the defect costs least in r²SCAN, to within 0.05 eV, at a charge of −5.", "An element's sites are numbered in the order in which the structure lists them.", "Every value leaves out spin–orbit coupling, which in r²SCAN narrows the host's gap by 0.29 eV (9%).", "The host was relaxed with its symmetry kept. On a coarser k-mesh that both codes took, VASP's gap with the supercell's PAW files differs from our DFT code's in HSE06 by +0.016 eV (+0.4%), and in DD-RSH-CAM by +0.048 eV (+1.1%). The conduction-band bottom is set by our DFT code's gap, so depths below it from VASP's cells would change by as much against VASP's own.", "DD-RSH-CAM's share of exact exchange comes from the electronic permittivity in r²SCAN, and wasn't made self-consistent. Fitted to the screening in the random-phase approximation on r²SCAN's bands, its inverse range is 1.36 Å⁻¹.", "The search can still miss a lower structure. In 91 settled defects of a random sample, twelve further random starting structures at each charge that they held lowered the least energy at some Fermi level by over 0.1 eV in 11, in r²SCAN's first supercell. The median of those falls was 0.4 eV (17% of the gap), and the largest 1.9 eV. Counting unstable charges too, 27 of 424 states fell by over 0.1 eV. This record's values include no such further random structures.", "At a charge of −3, the stage with random starts replaced the search's earlier state, for a gain of under 0.5 eV. That earlier state didn't go on to any larger supercell or hybrid, where it could be the lower. ", "To scale any error here, 0.1 eV is 2.6% of this crystal's gap in HSE06. The tests and other runs of ours that the methods' notes cite mostly used earlier builds of the programs."], "on r²SCAN": ["Aligned by the mean electrostatic potential, HSE06's valence-band top lies 0.45 eV below r²SCAN's, and its conduction-band bottom 0.14 eV above r²SCAN's, whose gap is 3.27 eV with the supercell's settings. Unless it is said below, a deep level stays put while those edges move, so its depth changes by that edge's shift.", "With r²SCAN, VASP also relaxed the states that are stable or nearly so in a larger supercell, of 160 atoms whose images lie 14.4 Å apart, and corrected them likewise. That changed their energies by +0.06 eV at +2, −0.05 eV at +1, +0.05 eV at 0, +0.04 eV at 0 with the electron trapped, +0.17 eV at −1, +0.19 eV at −2, +0.08 eV at −3, +0.08 eV at −4 and −0.10 eV at −5. The results include those changes, while the structures and the relaxation that follows a capture are the first cell's. Any other charge takes the change of the nearest one that was repeated without a trapped carrier, or of that one's earlier structure where the larger cell chose another. Counting from the valence-band top, and with the structures that the larger cell chose, the first cell alone gave (+2/+1) at 0.50 eV; (+1/−5) at 3.15 eV. A still larger cell might move (+2/+1) by up to as much again, either way.", "The level (+1/−5) takes more than one electron at once (negative U), and there the charge 0 lies 0.14 eV higher with its electron self-trapped (and its self-interaction taken out), −1 lies 0.30 eV higher, −2 lies 0.63 eV higher, −3 lies 0.22 eV higher and −4 lies 0.52 eV higher.", "At a charge of +1, it has 4 O at 2.02 to 2.88 Å, where Pb had 4 O at 2.41 to 2.68 Å, and lies 0.3 Å off the site. At a charge of +2, with one unpaired electron and 77% of the atoms' spin on one Sb and three O, it has 5 O at 2.04 to 2.15 Å, where Pb had 4 O at 2.41 to 2.68 Å (of which 1 O is now 3.31 Å away), and lies 0.9 Å off the site. At a charge of −5, it has 4 Zr at 2.99 to 3.03 Å, 8 O at 2.99 to 3.48 Å and 1 Pb at 3.15 Å, where Pb had 8 O at 2.41 to 3.22 Å (of which 2 O are now 3.71 to 3.92 Å away), and lies 1.2 Å off the site, and 4 O atoms have moved 0.7 to 1.0 Å off their sites.", "At a charge of −3 it or the atoms near it can rearrange, but the best such structure that was found misses being stable by 0.22 eV where it comes nearest: it has 2 O at 2.30 Å, where Pb had 4 O at 2.41 to 2.68 Å (of which 2 O are now 3.23 to 3.68 Å away), and lies 0.9 Å off the site, and one O atom has moved 1.1 Å away from the defect's site.", "These energies put the crystal 34 meV per atom above its competing phases of other formulas, so it is taken as level with them, which narrows the chemical potentials' range or fixes them.", "The following capture's numbers are only for information, and aren't settled, since one of its two states is never stable. At a charge of 0 the defect can capture a hole from the valence-band top, which frees 3.28 eV. The atoms then move, by 6.7 amu^½ Å in mass-weighted distance, and give 1.67 eV to phonons, so the emission peaks at 1.61 eV. Of that relaxation, 0.30 eV is the correction for the cell's size, mostly for the ions' polarisation beyond it. The motion and its forces are only those within the cell. By the forces that set off that motion, the phonons' mean energy is 32 meV, and so the Huang–Rhys factor is 52. That makes the band 0.55 eV wide at half its height in the cold, and 0.73 eV at 300 K. The two states' parabolas cross 0.39 eV up, which is the classical barrier to capture without light. Any error in HSE06's gap passes into these energies. This capture is at the level (+1/0), 3.28 eV above the valence-band top and 0.57 eV below the conduction-band bottom. That isn't among the levels above, since the state at a charge of 0 misses being stable by 0.14 eV where it comes nearest. In that state the electron traps itself. 55% of its orbital is on one Sb, with 8% on one O nearby. The Sb's 3 bonds to O, of 2.03 Å, lengthen by between 0.03 and 0.78 Å. The Sb moves 0.43 Å relative to those neighbours. A bond breaks between one O and one Sb, which part from 2.03 to 2.81 Å.", "At a charge of −5 at least one starting structure didn't settle, or moved atoms too far out for this cell, and is left out. At a charge of −5 the correction for the cell's size is 0.4 eV. It takes the charge as a point, and hasn't been tested here at so high a charge, so what rests on that state is less sure than usual.", "The levels on the other site are only for information, and are from r²SCAN's energies in the first supercell, counted from HSE06's valence-band top. On Pb2 it costs 0.01 eV more in mid-gap, and has (+3/+1) at 0.79 eV; (+1/0) at 3.14 eV; (0/−3) at 3.24 eV.", "With the Fermi level at the valence-band top, the formation energy is −0.74 eV at a charge of +3 and 1.71 eV at 0. By these runs those charges are never stable, and in a larger cell the defect may not keep +3.", "O₂ is taken as no richer than at 1000 K and 1 bar, and all else is at 0 K. With the Fermi level less than 1.57 eV above the valence-band top, or less than 0.40 eV below the conduction-band bottom, its energy is below zero, so it would form until it had pushed the Fermi level back.", "The level (+2/+1) lies inside r²SCAN's own valence band, and would leave the gap if it moved with that edge to HSE06's. By this method, the last hole at a charge of +2 is bound hardly more deeply, if at all, than one that traps itself in the perfect crystal, which gains perhaps 0.29 eV with its self-interaction avoided. So it may belong or pass to the host, and that charge may not be stable. In such a compound of Pb, HSE06's gap may be too wide as well as too narrow, and the levels' depths err with it. The edges' error also passes into the formation energies of charged states, and of those with a shallow or localised carrier.", "The chemical potentials rest on energies at 0 K in r²SCAN, by our DFT code, of the elements, the host and any competing phases, each relaxed within its symmetry and searched for lower magnetic states in small cells. Those phases were picked from lists of known and predicted crystals by earlier calculations and learned potentials' estimates, so one may have been missed. Unmeasured cells that seem to be only the host with a little of the guest weren't counted.", "The potentials depend on a compound of which our lists have no measured structure. If it isn't really so stable, the defect would usually cost less.", "Only the nearest neighbours are listed, so longer bonds may be left out."], "on HSE06": ["Our DFT code then relaxed the perfect cell and ten of the defect's structures in HSE06, on the same lattice. The perfect cell's atoms moved by up to 0.05 Å, which gained 0.08 eV, and the defect's structures were given the same moves beforehand. The valence-band top and the gap of 3.92 eV are HSE06's by our DFT code for the crystal's own cell, whose atoms were relaxed likewise, but on a k-mesh and with its symmetry kept. That widened the gap by 0.07 eV.", "At each structure's end our DFT code searched for a lower electronic state, with the net spin free. The atoms were held in that search, so it can miss a state that is lower only once they have moved. For the states that count it found none more than 0.03 eV lower.", "With r²SCAN, VASP also relaxed the states that are stable or nearly so in a larger supercell, of 160 atoms whose images lie 14.4 Å apart, and corrected them likewise. That changed their energies by +0.06 eV at +2, −0.05 eV at +1, +0.04 eV at 0, +0.17 eV at −1, +0.19 eV at −2, +0.08 eV at −3, +0.08 eV at −4 and −0.10 eV at −5. HSE06 wasn't run in that cell, and its energies at those charges are given the same changes. A still larger cell might move a level by up to as much again, either way. Any other charge takes the change of the nearest one that was repeated without a trapped carrier, or of that one's earlier structure where the larger cell chose another. Where its own electron is spread and not trapped, that state takes the change of the one without it.", "As the Fermi level rises through the gap, the defect's charge goes from +2 to +1, then −5. (+2/+1) lies 0.36 eV above the valence-band top and 3.57 eV below the conduction-band bottom. (+1/−5) lies 3.14 eV above the valence-band top and 0.79 eV below the conduction-band bottom. It takes more than one electron at once (negative U), and there the charge 0 lies 0.51 eV higher, −1 lies 0.39 eV higher, −2 lies 0.80 eV higher, −3 lies 0.38 eV higher and −4 lies 0.57 eV higher.", "Counting from the valence-band top, the study from r²SCAN's energies, in HSE06's gap of 3.85 eV on r²SCAN's structure, has (+2/+1) at 0.39 eV; (+1/−5) at 3.14 eV.", "At a charge of +1, it has 3 O at 2.02 Å, where Pb had 4 O at 2.37 to 2.74 Å (of which 1 O is now 2.99 Å away), and lies 0.3 Å off the site. At a charge of +2, with one unpaired electron and 39% of the atoms' spin on one Sb, it has 5 O at 2.01 to 2.12 Å, where Pb had 4 O at 2.37 to 2.74 Å (of which 1 O is now 3.41 Å away), and lies 0.9 Å off the site. At a charge of −5, it has 4 Zr at 2.97 to 3.00 Å, 8 O at 2.97 to 3.43 Å and 1 Pb at 3.10 Å, where Pb had 8 O at 2.37 to 3.24 Å (of which 2 O are now 3.84 to 3.92 Å away), and lies 1.3 Å off the site, and 3 O atoms have moved 0.8 to 0.9 Å off their sites.", "At a charge of −3 it can rearrange, but the best such structure that was found misses being stable by 0.38 eV where it comes nearest: it has 2 O at 2.30 Å, where Pb had 4 O at 2.37 to 2.74 Å (of which 2 O are now 3.18 to 3.73 Å away), and lies 0.9 Å off the site, and one O atom has moved 1.1 Å away from the defect's site.", "The defect's own relaxation in HSE06 gained 0.06 eV at +3, 0.07 eV at +2, 0.02 eV at +1, 0.05 eV at 0, 0.04 eV at −1, 0.08 eV at −2, 0.05 eV at −3, 0.26 eV at −4 and 0.29 eV at −5.", "At a charge of +2 the defect can capture an electron from the conduction-band bottom, which frees 3.57 eV. The atoms then move, by 14.3 amu^½ Å in mass-weighted distance, and give 1.45 eV to phonons, so the emission peaks at 2.11 eV. Of that relaxation, 0.31 eV is the correction for the cell's size, mostly for the ions' polarisation beyond it. The motion and its forces are only those within the cell. By the forces that set off that motion, the phonons' mean energy is 53 meV. That makes the band 0.65 eV wide at half its height in the cold, and 0.74 eV at 300 K. The two states' parabolas cross 0.77 eV up, which is the classical barrier to capture without light. Any error in HSE06's gap passes into these energies. Stiff modes rule the phonons' mean energy, and far softer ones the atoms' motion, so that Huang–Rhys factor can't be trusted. This hybrid's light, as it's calculated here, wasn't checked against measurement.", "At a charge of −5 at least one starting structure didn't settle, or moved atoms too far out for this cell, and is left out. At a charge of −5 the correction for the cell's size is 0.6 eV. It takes the charge as a point, and hasn't been tested here at so high a charge, so what rests on that state is less sure than usual.", "The levels on the other site are only for information, and are from r²SCAN's energies in the first supercell, counted from HSE06's valence-band top. On Pb2 it costs 0.01 eV more in mid-gap, and has (+3/+1) at 0.79 eV; (+1/0) at 3.14 eV; (0/−3) at 3.24 eV.", "In the study in r²SCAN, the last hole at a charge of +2 is bound hardly more deeply, if at all, than one that traps itself in the perfect crystal, which gains perhaps 0.29 eV with its self-interaction avoided. So it may belong or pass to the host, and that charge may not be stable. In such a compound of Pb, HSE06's gap may be too wide as well as too narrow, and the levels' depths err with it.", "Only the nearest neighbours are listed, so longer bonds may be left out."], "on DD-RSH-CAM": ["Our DFT code then relaxed the perfect cell and ten of the defect's structures in DD-RSH-CAM, on the same lattice. The perfect cell's atoms moved by up to 0.17 Å, which gained 0.35 eV, and the defect's structures were given the same moves beforehand. The valence-band top and the gap of 4.42 eV are DD-RSH-CAM's by our DFT code for the crystal's own cell, whose atoms were relaxed likewise, but on a k-mesh and with its symmetry kept. That widened the gap by 0.08 eV. DD-RSH-CAM's share of exact exchange falls from 100% at short range to 18% at long range, which is the inverse of the crystal's electronic permittivity, and is half way between at 0.4 Å. Where a band edge is made of d levels whose shell isn't full, DD-RSH-CAM's gap can be far too wide: by 1 to 3 eV in the monoxides from MnO to NiO (Liu et al., 2020, J. Phys.: Condens. Matter 32, 015502). In our tests it is 0.7 eV too wide in TiO₂, whose shell is empty, and in LiCoO₂, whose cobalt has no moment, it is 6.5 eV where HSE06 gives 4.2.", "At each structure's end our DFT code searched for a lower electronic state, with the net spin free. The atoms were held in that search, so it can miss a state that is lower only once they have moved. For the states that count it found none more than 0.03 eV lower.", "With r²SCAN, VASP also relaxed the states that are stable or nearly so in a larger supercell, of 160 atoms whose images lie 14.4 Å apart, and corrected them likewise. That changed their energies by +0.06 eV at +2, −0.05 eV at +1, +0.04 eV at 0, +0.17 eV at −1, +0.19 eV at −2, +0.08 eV at −3, +0.08 eV at −4 and −0.10 eV at −5. DD-RSH-CAM wasn't run in that cell, and its energies at those charges are given the same changes. A still larger cell might move a level by up to as much again, either way. Any other charge takes the change of the nearest one that was repeated without a trapped carrier, or of that one's earlier structure where the larger cell chose another. Where its own electron is spread and not trapped, that state takes the change of the one without it.", "Its levels in DD-RSH-CAM aren't settled, since not every run finished soundly.", "Counting from the valence-band top, the study from r²SCAN's energies, in HSE06's gap of 3.9 eV, has (+2/+1) at 0.39 eV; (+1/−5) at 3.14 eV. That puts (+2/+1) 3.46 eV and (+1/−5) 0.71 eV below HSE06's conduction-band bottom.", "These further numbers aren't settled. States at a charge of −4 and −5 aren't counted, since in the hybrid even the atoms far from the defect moved a long way. If they are counted, then by DD-RSH-CAM's own states, at +3, +2, +1, 0, −1, −2, −3, −4 and −5, (+2/+1) lies 0.75 eV above the valence-band top, (+1/−5) lies 0.94 eV below the conduction-band bottom, the metastable (+1/0) lies 0.55 eV below the conduction-band bottom and the uncounted state at a charge of −4 misses being stable by 0.65 eV."]}, "run_times": ["HSE06 single point, with a search for lower states, in our DFT code (80 atoms): 17 s on one H100.", "HSE06 relaxation, with a search for lower states, in our DFT code (80 atoms): 17 s on one H200.", "HSE06 band edges of the host in our DFT code (40 atoms): 43 s on 16 vCPUs (AMD EPYC).", "HSE06 relaxation of the host's own cell in our DFT code (40 atoms): 519 s on 8 vCPUs (Intel Xeon).", "HSE06 band edges of the host in our DFT code (40 atoms): 272 s on 8 vCPUs (Intel Xeon).", "HSE06 relaxation, with a search for lower states, in our DFT code, 11 runs (80 atoms): 717 to 3,686 s each on 8 vCPUs (AMD EPYC, Intel Xeon).", "DD-RSH-CAM single point, with a search for lower states, in our DFT code (80 atoms): 790 s on 8 vCPUs (AMD EPYC).", "DD-RSH-CAM relaxation, with a search for lower states, in our DFT code, 12 runs (80 atoms): 965 to 11,265 s each on 8 vCPUs (AMD EPYC, Intel Xeon).", "DD-RSH-CAM band edges of the host in our DFT code (40 atoms): 105 s on 16 vCPUs (AMD EPYC).", "DD-RSH-CAM relaxation of the host's own cell in our DFT code (40 atoms): 431 s on 8 vCPUs (AMD EPYC).", "DD-RSH-CAM band edges of the host in our DFT code (40 atoms): 444 s on 8 vCPUs (Intel Xeon).", "HSE06 single point, with a search for lower states, in our DFT code (80 atoms): 318 s on 8 vCPUs (Intel Xeon).", "HSE06 single point of a reference in our DFT code, 2 runs (1 to 2 atoms): 18 to 36 s each on 8 vCPUs (AMD EPYC).", "r²SCAN single point, with a search for lower states, in our DFT code, 4 runs (80 atoms): 47 to 480 s each on 8 vCPUs (AMD EPYC, Intel Xeon).", "r²SCAN single point of a reference in our DFT code, 2 runs (1 to 2 atoms): 4 to 5 s each on 8 vCPUs (AMD EPYC)."]}